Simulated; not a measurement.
{"formula": "Sr2Ni2Ga3", "space_group": "C2/m", "property": "electric field gradients and quadrupole couplings", "method": {"name": "r²SCAN", "program": "our DFT code", "known_error": "In our tests on 74 crystals, 83 quadrupole couplings of various elements lay typically 10% from the measured ones, and within 25% four times in five, though small ones can be far off."}, "notes": ["The gradients are for atoms at rest. Vzz is the tensor's principal value of largest size. A coupling is the size of eQVzz/h, for the isotope's tabulated quadrupole moment Q (Stone, IAEA, INDC(NDS)-0833, 2021). A site's number counts its element's sites in the structure's order.", "The gradient at Ni is less sure than the known error says. In our repeats of gradients over 0.3 × 10²¹ V/m² that passed our other checks, our DFT code's and VASP's sizes differed by over a quarter at 17 of 48 sites of Ni and 12 of 44 of Ir, against 4% of all others."], "caution": "Some of these results are doubtful; see the notes after them.", "values": {"sites": {"Sr": {"Vzz_1e21_V_per_m2": -9.89, "asymmetry": 0.67, "isotope": "87Sr", "quadrupole_coupling_size_MHz": 72.9, "highest_NQR_line_MHz": 11.7}, "Ni": {"Vzz_1e21_V_per_m2": 2.55, "asymmetry": 0.94, "isotope": "61Ni", "quadrupole_coupling_size_MHz": 10.0, "highest_NQR_line_MHz": 5.68}, "Ga1": {"Vzz_1e21_V_per_m2": -11.3, "asymmetry": 0.84, "Vzz_axis": "along b", "isotope": "69Ga", "quadrupole_coupling_size_MHz": 46.9, "highest_NQR_line_MHz": 26.0}, "Ga2": {"Vzz_1e21_V_per_m2": 5.22, "asymmetry": 0.38, "Vzz_axis": "at 71° to its shortest bond (to Ni)", "isotope": "69Ga", "quadrupole_coupling_size_MHz": 21.6, "highest_NQR_line_MHz": 11.0}}}, "structure": {"cell": {"a": 11.1, "b": 4.005, "c": 7.492, "beta": 122.23}, "sites": [["Sr", "4i", 0.3649, 0, 0.24], ["Ni", "4i", 0.3809, 0, 0.8022], ["Ga", "2a", 0, 0, 0], ["Ga", "4i", 0.1596, 0, 0.4377]], "relaxed_in": "r²SCAN", "starting_structure": "a calculated one from the Alexandria database"}, "ground_state": {"method": "r²SCAN", "program": "our DFT code", "energy_above_hull_meV_per_atom": 63, "magnetic_order": "none"}, "notes_on_the_results": {"notes": ["By Löwdin's projections, Ga1's p orbital along the axis of Vzz holds 0.97 electrons, and the two across it 0.76 each on average; Ga2's p orbital along the axis of Vzz holds 0.75 electrons, and the two across it 0.79 each on average. These counts move charge from anions to cations, so they compare only between sites with like neighbours, and to about 0.03 electron. In our tests such counts followed large changes of a gradient, but not always those of about 10%.", "At Sr and Ni, a coarser mesh of k-points may change the gradient by up to a quarter, or by 0.04 × 10²¹ V/m² where it is small.", "Where the asymmetry is near 1, Vzz's sign and axis say little."]}, "run_times": {"this_property": ["Our DFT code, r²SCAN single point with electric field gradients, 2 runs (7 atoms): 22 s (1,323 k-points) and 40 s (3,267 k-points) on 16 vCPUs (AMD EPYC).", "Our DFT code, r²SCAN single point (7 atoms, 672 k-points): 14 s on 16 vCPUs (AMD EPYC).", "Together these used 20 vCPU-minutes."]}}